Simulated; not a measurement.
{"series": "on hydroxylated α-Al₂O₃(0001), with 15.3 bridging OH per nm²: first a precursor of Al binds at O–H and loses Me as CH₄; and in this step O₃ enters a C–H bond of the grafted group's Me", "what_changes": "the rest of the precursor", "about": "These values are gathered from the members' own records, and the series may have further members that aren't given here. A pair of members is compared in the methods that have both. The methods disagree on it if two put it in opposite orders, each by more than any stated margin, and it's otherwise too close to tell if one is within that margin. Signs are counted likewise. A percentage is null where the mean size is within the margin. Agreement between methods doesn't show that they're right.", "quantities": [{"quantity": "the barrier from the lowest earlier minimum on the surface to the saddle, in eV", "methods_and_checks": ["Plane-wave PAW DFT on slabs in the DFT code, with no zero-point terms. A learned potential proposed the structures, r²SCAN+rVV10 converged them, and any other method is a single point on those. This sort of step hasn't been checked against measurements. Where 17 of our saddles' energies from the gas were set against experiments, mostly for small molecules on silicon and metals, r²SCAN+rVV10 was off by 0.38 eV on average (70% of their mean size), and too low in 16. On the same structures the error was 0.30 eV (55%) in rev-vdW-DF2, 0.28 eV (51%) in RPBE. RPBE has no dispersion term, so can put a state that dispersion binds, as it does a large adsorbed molecule, far too high. The methods' agreement is therefore also counted without it."], "members": [{"member": "AlMe₂(OiPr) monomer", "note": "No path was found."}, {"member": "AlMe₂Cl monomer", "note": "Its own record lists a doubt.", "r²SCAN+rVV10": 0.33, "HSE06-D3(BJ)": 0.19, "rev-vdW-DF2": 0.55, "RPBE": 0.56}, {"member": "AlMe₃ monomer", "note": "Its own record lists a doubt. The program warned of one of its states in rev-vdW-DF2 and RPBE.", "r²SCAN+rVV10": 0.95, "HSE06-D3(BJ)": 0.92, "rev-vdW-DF2": 1.05, "RPBE": 0.86}], "agreement": {"margin": 0.03, "all methods but RPBE": {"on_each_member's_sign": {"agree": 2, "disagree": 0}, "on_each_pair's_order": {"agree": 1, "disagree": 0}}, "all methods": {"on_each_member's_sign": {"agree": 2, "disagree": 0}, "on_each_pair's_order": {"agree": 1, "disagree": 0}}, "HSE06-D3(BJ) against r²SCAN+rVV10": {"on_each_member's_sign": {"agree": 2, "disagree": 0}, "on_each_pair's_order": {"agree": 1, "disagree": 0}, "mean_difference": -0.085, "mean_absolute_difference_as_percent_of_the_mean_size": 13.3, "mean_absolute_difference_in_changes_between_members_as_percent_of_their_mean_size": 17.7}, "rev-vdW-DF2 against r²SCAN+rVV10": {"on_each_member's_sign": {"agree": 2, "disagree": 0}, "on_each_pair's_order": {"agree": 1, "disagree": 0}, "mean_difference": 0.16, "mean_absolute_difference_as_percent_of_the_mean_size": 25.0, "mean_absolute_difference_in_changes_between_members_as_percent_of_their_mean_size": 19.4}, "RPBE against r²SCAN+rVV10": {"on_each_member's_sign": {"agree": 2, "disagree": 0}, "on_each_pair's_order": {"agree": 1, "disagree": 0}, "mean_difference": 0.07, "mean_absolute_difference_as_percent_of_the_mean_size": 25.0, "mean_absolute_difference_in_changes_between_members_as_percent_of_their_mean_size": 51.6}}}, {"quantity": "the largest rise on the whole way from the reactants to the products, any desorption included, in eV", "methods_and_checks": ["Plane-wave PAW DFT on slabs in the DFT code, with no zero-point terms. A learned potential proposed the structures, r²SCAN+rVV10 converged them, and any other method is a single point on those. This sort of step hasn't been checked against measurements. Where 17 of our saddles' energies from the gas were set against experiments, mostly for small molecules on silicon and metals, r²SCAN+rVV10 was off by 0.38 eV on average (70% of their mean size), and too low in 16. On the same structures the error was 0.30 eV (55%) in rev-vdW-DF2, 0.28 eV (51%) in RPBE. RPBE has no dispersion term, so can put a state that dispersion binds, as it does a large adsorbed molecule, far too high. The methods' agreement is therefore also counted without it."], "members": [{"member": "AlMe₂(OiPr) monomer", "note": "No path was found."}, {"member": "AlMe₂Cl monomer", "note": "Its own record lists a doubt.", "r²SCAN+rVV10": 0.33, "HSE06-D3(BJ)": 0.19, "rev-vdW-DF2": 0.55, "RPBE": 0.66}, {"member": "AlMe₃ monomer", "note": "Its own record lists a doubt. The program warned of one of its states in rev-vdW-DF2 and RPBE.", "r²SCAN+rVV10": 0.95, "HSE06-D3(BJ)": 0.92, "rev-vdW-DF2": 1.05, "RPBE": 0.86}], "agreement": {"margin": 0.03, "all methods but RPBE": {"on_each_member's_sign": {"agree": 2, "disagree": 0}, "on_each_pair's_order": {"agree": 1, "disagree": 0}}, "all methods": {"on_each_member's_sign": {"agree": 2, "disagree": 0}, "on_each_pair's_order": {"agree": 1, "disagree": 0}}, "HSE06-D3(BJ) against r²SCAN+rVV10": {"on_each_member's_sign": {"agree": 2, "disagree": 0}, "on_each_pair's_order": {"agree": 1, "disagree": 0}, "mean_difference": -0.085, "mean_absolute_difference_as_percent_of_the_mean_size": 13.3, "mean_absolute_difference_in_changes_between_members_as_percent_of_their_mean_size": 17.7}, "rev-vdW-DF2 against r²SCAN+rVV10": {"on_each_member's_sign": {"agree": 2, "disagree": 0}, "on_each_pair's_order": {"agree": 1, "disagree": 0}, "mean_difference": 0.16, "mean_absolute_difference_as_percent_of_the_mean_size": 25.0, "mean_absolute_difference_in_changes_between_members_as_percent_of_their_mean_size": 19.4}, "RPBE against r²SCAN+rVV10": {"on_each_member's_sign": {"agree": 2, "disagree": 0}, "on_each_pair's_order": {"agree": 1, "disagree": 0}, "mean_difference": 0.12, "mean_absolute_difference_as_percent_of_the_mean_size": 32.8, "mean_absolute_difference_in_changes_between_members_as_percent_of_their_mean_size": 67.7}}}, {"quantity": "the saddle's energy from the gas, in eV", "methods_and_checks": ["Plane-wave PAW DFT on slabs in the DFT code, with no zero-point terms. A learned potential proposed the structures, r²SCAN+rVV10 converged them, and any other method is a single point on those. This sort of step hasn't been checked against measurements. Where 17 of our saddles' energies from the gas were set against experiments, mostly for small molecules on silicon and metals, r²SCAN+rVV10 was off by 0.38 eV on average (70% of their mean size), and too low in 16. On the same structures the error was 0.30 eV (55%) in rev-vdW-DF2, 0.28 eV (51%) in RPBE. RPBE has no dispersion term, so can put a state that dispersion binds, as it does a large adsorbed molecule, far too high. The methods' agreement is therefore also counted without it."], "members": [{"member": "AlMe₂(OiPr) monomer", "note": "No path was found."}, {"member": "AlMe₂Cl monomer", "note": "Its own record lists a doubt.", "r²SCAN+rVV10": -0.2, "HSE06-D3(BJ)": 0.08, "rev-vdW-DF2": 0.07, "RPBE": 0.66}, {"member": "AlMe₃ monomer", "note": "Its own record lists a doubt.", "r²SCAN+rVV10": -0.07, "HSE06-D3(BJ)": 0.19, "rev-vdW-DF2": 0.23, "RPBE": 0.64}], "agreement": {"margin": 0.03, "all methods but RPBE": {"on_each_member's_sign": {"agree": 0, "disagree": 2}, "on_each_pair's_order": {"agree": 1, "disagree": 0}}, "all methods": {"on_each_member's_sign": {"agree": 0, "disagree": 2}, "on_each_pair's_order": {"agree": 0, "disagree": 0, "too_close_to_tell": 1}}, "HSE06-D3(BJ) against r²SCAN+rVV10": {"on_each_member's_sign": {"agree": 0, "disagree": 2}, "on_each_pair's_order": {"agree": 1, "disagree": 0}, "mean_difference": 0.27, "mean_absolute_difference_as_percent_of_the_mean_size": 200.0, "mean_absolute_difference_in_changes_between_members_as_percent_of_their_mean_size": 15.4}, "rev-vdW-DF2 against r²SCAN+rVV10": {"on_each_member's_sign": {"agree": 0, "disagree": 2}, "on_each_pair's_order": {"agree": 1, "disagree": 0}, "mean_difference": 0.285, "mean_absolute_difference_as_percent_of_the_mean_size": 211.1, "mean_absolute_difference_in_changes_between_members_as_percent_of_their_mean_size": 23.1}, "RPBE against r²SCAN+rVV10": {"on_each_member's_sign": {"agree": 0, "disagree": 2}, "on_each_pair's_order": {"agree": 0, "disagree": 0, "too_close_to_tell": 1}, "mean_difference": 0.785, "mean_absolute_difference_as_percent_of_the_mean_size": 581.5, "mean_absolute_difference_in_changes_between_members_as_percent_of_their_mean_size": 115.4}}}, {"quantity": "the adsorption energy, in eV", "methods_and_checks": ["Plane-wave PAW DFT on slabs in the DFT code, with no zero-point terms. A learned potential proposed the structures, r²SCAN+rVV10 converged them, and any other method is a single point on those. This sort of step hasn't been checked against measurements. Where 17 of our saddles' energies from the gas were set against experiments, mostly for small molecules on silicon and metals, r²SCAN+rVV10 was off by 0.38 eV on average (70% of their mean size), and too low in 16. On the same structures the error was 0.30 eV (55%) in rev-vdW-DF2, 0.28 eV (51%) in RPBE. RPBE has no dispersion term, so can put a state that dispersion binds, as it does a large adsorbed molecule, far too high. The methods' agreement is therefore also counted without it."], "members": [{"member": "AlMe₂(OiPr) monomer", "note": "Its own record lists a doubt. In its adsorbed state the surface is already a radical, so the gas has begun to react. The program warned of one of its states in rev-vdW-DF2 and RPBE.", "r²SCAN+rVV10": -1.22, "HSE06-D3(BJ)": -0.89, "rev-vdW-DF2": -0.72, "RPBE": -0.1, "ωB97M-V": -0.99}, {"member": "AlMe₂Cl monomer", "note": "Its own record lists a doubt.", "r²SCAN+rVV10": -0.53, "HSE06-D3(BJ)": -0.11, "rev-vdW-DF2": -0.47, "RPBE": 0.11}, {"member": "AlMe₃ monomer", "note": "Its own record lists a doubt. In its adsorbed state the surface is already a radical, so the gas has begun to react. The program warned of one of its states in rev-vdW-DF2 and RPBE.", "r²SCAN+rVV10": -1.01, "HSE06-D3(BJ)": -0.73, "rev-vdW-DF2": -0.82, "RPBE": -0.22}], "agreement": {"margin": 0.03, "all methods but RPBE": {"on_each_member's_sign": {"agree": 3, "disagree": 0}, "on_each_pair's_order": {"agree": 2, "disagree": 1}}, "all methods": {"on_each_member's_sign": {"agree": 2, "disagree": 1}, "on_each_pair's_order": {"agree": 2, "disagree": 1}}, "HSE06-D3(BJ) against r²SCAN+rVV10": {"on_each_member's_sign": {"agree": 3, "disagree": 0}, "on_each_pair's_order": {"agree": 3, "disagree": 0}, "mean_difference": 0.343, "mean_absolute_difference_as_percent_of_the_mean_size": 37.3, "mean_absolute_difference_in_changes_between_members_as_percent_of_their_mean_size": 20.3}, "rev-vdW-DF2 against r²SCAN+rVV10": {"on_each_member's_sign": {"agree": 3, "disagree": 0}, "on_each_pair's_order": {"agree": 2, "disagree": 1}, "mean_difference": 0.25, "mean_absolute_difference_as_percent_of_the_mean_size": 27.2, "mean_absolute_difference_in_changes_between_members_as_percent_of_their_mean_size": 63.8}, "RPBE against r²SCAN+rVV10": {"on_each_member's_sign": {"agree": 2, "disagree": 1}, "on_each_pair's_order": {"agree": 2, "disagree": 1}, "mean_difference": 0.85, "mean_absolute_difference_as_percent_of_the_mean_size": 92.4, "mean_absolute_difference_in_changes_between_members_as_percent_of_their_mean_size": 69.6}}}, {"quantity": "the reaction energy, in eV", "methods_and_checks": ["Plane-wave PAW DFT on slabs in the DFT code, with no zero-point terms. A learned potential proposed the structures, r²SCAN+rVV10 converged them, and any other method is a single point on those. This sort of step hasn't been checked against measurements. Where 17 of our saddles' energies from the gas were set against experiments, mostly for small molecules on silicon and metals, r²SCAN+rVV10 was off by 0.38 eV on average (70% of their mean size), and too low in 16. On the same structures the error was 0.30 eV (55%) in rev-vdW-DF2, 0.28 eV (51%) in RPBE. RPBE has no dispersion term, so can put a state that dispersion binds, as it does a large adsorbed molecule, far too high. The methods' agreement is therefore also counted without it."], "members": [{"member": "AlMe₂(OiPr) monomer", "note": "Its own record lists a doubt.", "r²SCAN+rVV10": -2.24, "HSE06-D3(BJ)": -2.2, "rev-vdW-DF2": -2.02, "RPBE": -1.19, "ωB97M-V": -2.41}, {"member": "AlMe₂Cl monomer", "note": "Its own record lists a doubt.", "r²SCAN+rVV10": -2.3, "HSE06-D3(BJ)": -2.32, "rev-vdW-DF2": -2.09, "RPBE": -1.35}, {"member": "AlMe₃ monomer", "note": "Its own record lists a doubt.", "r²SCAN+rVV10": -2.61, "HSE06-D3(BJ)": -2.53, "rev-vdW-DF2": -2.36, "RPBE": -1.49}], "agreement": {"margin": 0.03, "all methods but RPBE": {"on_each_member's_sign": {"agree": 3, "disagree": 0}, "on_each_pair's_order": {"agree": 3, "disagree": 0}}, "all methods": {"on_each_member's_sign": {"agree": 3, "disagree": 0}, "on_each_pair's_order": {"agree": 3, "disagree": 0}}, "HSE06-D3(BJ) against r²SCAN+rVV10": {"on_each_member's_sign": {"agree": 3, "disagree": 0}, "on_each_pair's_order": {"agree": 3, "disagree": 0}, "mean_difference": 0.0333, "mean_absolute_difference_as_percent_of_the_mean_size": 2.0, "mean_absolute_difference_in_changes_between_members_as_percent_of_their_mean_size": 27.0}, "rev-vdW-DF2 against r²SCAN+rVV10": {"on_each_member's_sign": {"agree": 3, "disagree": 0}, "on_each_pair's_order": {"agree": 3, "disagree": 0}, "mean_difference": 0.227, "mean_absolute_difference_as_percent_of_the_mean_size": 9.5, "mean_absolute_difference_in_changes_between_members_as_percent_of_their_mean_size": 10.8}, "RPBE against r²SCAN+rVV10": {"on_each_member's_sign": {"agree": 3, "disagree": 0}, "on_each_pair's_order": {"agree": 3, "disagree": 0}, "mean_difference": 1.04, "mean_absolute_difference_as_percent_of_the_mean_size": 43.6, "mean_absolute_difference_in_changes_between_members_as_percent_of_their_mean_size": 45.9}}}]}